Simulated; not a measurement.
{"material": "amorphous Al₂Hf₂O₇ on 4H-SiC", "family": "amorphous insulators on GaN and silicon carbide", "design": {"channel": "4H-SiC", "host": "Hf", "guest": "Al", "share": 0.5, "nitrogen": 0}, "what": "band alignment of amorphous Al₂Hf₂O₇ on 4H-SiC(0001)", "method": "The line-up is the mean of 10 stacks in r²SCAN, and the insulator's edges are the median of 6 vibrating cells in dielectric-dependent PBE0. All were quenched with the learned potential PET-MAD. The channel's edges are HSE06's, with spin–orbit coupling. The code is our DFT code, but for the channel's lattice and spin–orbit shift and the permittivity, which are VASP's. The interfaces are abrupt, with no interlayer. A stack has a gap if r²SCAN gives it over 0.3 eV at its one k-point. The others are averaged in, and the barriers are unsound if they are the majority. The optical permittivity is from r²SCAN in VASP.", "check_against_measurements": {"summary": "Barriers for holes were compared with 18 photoemission values from three groups, mostly of simple oxides on GaN. A change of insulator within one group's values was 0.63 eV off, against 1.03 eV for predicting no change, but among the metal oxides alone it was hardly better than predicting no change. Barriers for electrons failed the same check (1.6 eV off, no better than no change), and oxynitrides, the interface's own dipole and the other properties are unchecked.", "properties": {"barrier for holes": {"bar": "missed, with an error in a change of 0.63 eV, where 0.5 was allowed and predicting no change gives 1.03", "least_change_taken_as_resolved": "0.65 eV"}}, "failed": {"barrier for electrons": "an error in a change of 1.63 eV, against a bar of 0.50 and 1.60 for predicting no change"}}, "known_limit": "Against 12 measured cases on GaN and SiC, ten of this method's conduction edges were within about 0.8 eV, as often high as low. MgO's was about 3 eV too low, and that of an oxide of Al and Ti 1.5 eV too high. So a change in the barrier for electrons between insulators was no better than predicting none.", "caveats": ["By our own rule, a cell is partly crystallised if its cations' strongest Bragg peak is over half a perfect crystal's. Glassy ones have 0.15 to 0.4 of it, and some lie between.", "The hybrid's gaps of these glasses can miss those of real films by about 2 eV either way. Silica's is 9.9 eV against a measured 8.9 (Afanas'ev and Stesmans, 2000), and MgO's barriers on GaN are 2.3 eV for holes and 0.1 for electrons, against a measured 1.2 and 2.8 (Supardan and colleagues, 2019)."], "against_photoemission": "In this design's mean, the insulator's conduction edge over the channel's valence edge is within 0.1 eV of one group's measured value, and the barrier for holes is 0.73 eV above one group's measured value.", "percent_of_stacks_with_a_gap": 100.0, "channel_gap_ev": 3.137, "values": {"electron_barrier_ev": 1.235, "hole_barrier_ev": 2.27, "insulator_gap_ev": 6.642, "density_g_cm3": 6.537, "optical_permittivity": 3.517}, "standard_errors_of_sampling": {"electron_barrier_ev": 0.081, "hole_barrier_ev": 0.087, "insulator_gap_ev": 0.091, "density_g_cm3": 0.043, "optical_permittivity": 0.029}, "partly_crystallised_but_counted_with_the_rest": {"stacks": "0 of 10", "cells_of_the_glass": "0 of 6"}, "definitions": "The barrier for holes is the channel's valence edge less the insulator's, and that for electrons is the insulator's conduction edge less the channel's. By our own rule, the glass's valence edge passes over one filled level for every 20 anions, which in oxides usually puts it 0.2 to 0.7 eV under the highest, and with nitrogen can put it further. Its conduction edge passes over up to as many empty levels that are spread over fewer than ten atoms.", "run_times": ["r²SCAN and HSE06 on the channel's crystal in our DFT code (8 atoms): 8 s on 16 vCPUs (Intel Xeon).", "melt, quench and vibrations of the glass with PET-MAD, 6 runs (110 atoms): 1,183 to 3,055 s each on 4 vCPUs (AMD EPYC, Intel Xeon).", "r²SCAN relaxation of the glass in our DFT code, 6 runs (110 atoms): 103 to 421 s each on 16 vCPUs (AMD EPYC, Intel Xeon).", "levels of the glass in our DFT code, once with HSE06 and twice with dielectric-dependent PBE0, 6 runs (110 atoms): 289 to 497 s each on 16 vCPUs (AMD EPYC).", "melt and quench of the insulator on the channel with PET-MAD, 10 runs (279 atoms): 923 to 3,108 s each on 16 vCPUs (AMD EPYC, Intel Xeon).", "r²SCAN relaxation of the stack in our DFT code, 10 runs (375 atoms): 205 to 587 s each on 16 vCPUs (AMD EPYC, Intel Xeon)."]}